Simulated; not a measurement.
{"formula": "Zr3RhPd2Al3", "space_group": "P-62m", "property": "surface energy and work function", "of": {"face": "(0 0 0 1)", "terminations": ["Zr3Rh, with Pd2Al3 at 1.84 Å beneath it as cut", "Pd2Al3, with Zr3Rh at 1.84 Å beneath it as cut"]}, "method": {"name": "r²SCAN on a slab", "program": "dft", "known_error": "In our r²SCAN tests, work functions were 0.2 eV too low on average and up to 0.7 (37 faces of 16 crystals), and five elements' mean surface energies within 21% of measurement; compounds' are untested."}, "notes": ["The surface stress is rough: in our test on one face of a metal, it went from 0.8 to 1.9 N/m with the mesh and the thickness.", "The cut breaks 21.0 Zr–Al (3.05 to 3.10 Å), 14.0 Zr–Pd (2.82 Å), 7.0 Rh–Al (2.54 Å) and 7.0 Zr–Zr (3.68 Å) bonds per nm², for the two new faces together.", "The slab's two sides differ, so its energy and stress are their means, and any pair of numbers is in the order of the terminations.", "The slab is bare and stoichiometric. A learned potential (PET-OMat) chose its cut and starting positions, from which r²SCAN relaxed it, with its middle held. A reconstruction may have been missed, and no other thickness was tried."], "values": {"mean_surface_energy_J_per_m2": 1.98, "work_function_eV": [3.62, 4.28], "mean_tensile_surface_stress_averaged_over_directions_N_per_m": 1.8, "outer_atoms_move_out_from_slab_middle_A": [{"Zr": -0.14, "Rh": -0.04}, {"Pd": -0.04, "Al": -0.09}]}, "structure": {"cell": {"a": 7.042, "c": 3.68}, "sites": [["Zr", "3f", 0.4058, 0, 0], ["Rh", "1a", 0, 0, 0], ["Pd", "2d", "1/3", "2/3", 0.5], ["Al", "3g", 0.7505, 0, 0.5]], "relaxed_in": "r²SCAN", "starting_structure": "a calculated one from the Open Quantum Materials Database", "slab": {"atoms": 27, "thickness_A": 11.0, "surface_cell": {"a": 7.04, "b": 7.04, "gamma": 120.0}}}, "ground_state": {"method": "r²SCAN", "program": "dft", "energy_above_hull_meV_per_atom": 16, "magnetic_order": "none"}, "run_times": {"this_property": ["The learned potential PET-OMat, first guess at the structure, which DFT may not use (9 atoms): 8 s on 4 vCPUs (AMD EPYC).", "The learned potential PET-OMat, screening and relaxations of candidate slabs, 3 runs (at most 112 atoms): from 34 s (1 face) to 4.5 min (10 faces) on 16 vCPUs (AMD EPYC), summing to 6.2 min.", "r²SCAN relaxation in a fixed cell, 3 runs (cell with vacuum): from 19 s (27 atoms, 36 k-points, 5 steps) to 1.8 min (45 atoms, 25 k-points, 8 steps) on 16 vCPUs, summing to 3.0 min.", "r²SCAN single point, 3 runs (cell with vacuum): from 28 s (27 atoms, 120 k-points) to 81 s (45 atoms, 49 k-points) on 16 vCPUs, summing to 2.3 min.", "r²SCAN single point, 3 runs (9 atoms): from 47 s (1,152 k-points) to 2.7 min (1,274 k-points) on 4 vCPUs (Intel Xeon), summing to 6.2 min.", "Together these used 3.5 vCPU-hours.", "These runs were for 3 cuts of its faces together."]}}